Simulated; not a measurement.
{"formula": "LiCuInF6", "space_group": "P4_2nm", "property": "magnetic ground state among collinear orders", "method": {"name": "r²SCAN+U (U = 3 eV on Cu)", "program": "dft", "known_error": "It can choose the wrong order, or give one to a crystal that really has none, and on three antiferromagnets of divalent Cu in our tests, r²SCAN with a U made the strongest coupling 1.3 to 1.9 times the measured one. Its competing phases and elements may have used any of our builds. Put on one zero, their energies agreed within 0.13 meV per atom in nine of ten, but about one magnetic run in fifty ended in another state."}, "notes": ["The moments are spins alone, and a site's is that within a sphere whose radius is about 0.4 of its atom's shortest bond.", "A label such as F3 counts that element's sites, in the structure's order.", "In our tests on five chlorides and bromides, the gap in r²SCAN with a U was up to 1.5 eV too narrow. We have tested no fluoride, whose gap may be several eV too narrow."], "caution": "Some of these results are doubtful; see the notes after them.", "structure": {"cell": {"a": 4.686, "c": 9.632}, "sites": [["Li", "2a", 0, 0, 0], ["Cu", "2a", 0, 0, 0.3285], ["In", "2a", 0, 0, 0.6601], ["F", "4c", 0.1917, 0.1917, 0.1598], ["F", "4c", 0.2025, 0.2025, 0.4941], ["F", "4c", 0.2095, 0.2095, 0.8266]], "relaxed_in": "r²SCAN+U (U = 3 eV on Cu)", "starting_structure": "a calculated one from the Alexandria database"}, "values": {"magnetic_order": "antiferromagnetic", "kind_of_order_is_decided_in_this_method": true, "net_moment_μB_per_formula_unit": 0.0, "site_moments_μB": {"Cu": [0.83, -0.83], "F3": [0.04, -0.04]}, "list_of_orders": [{"order": "the ground state's order (spins opposed in half of the Cu–Cu pairs at 4.69 Å and half at 5.85 Å)", "energy_meV_per_magnetic_atom": -1.1}, {"order": "spins opposed in all of the Cu–Cu pairs at 4.69 Å and half at 5.85 Å", "energy_meV_per_magnetic_atom": 0.0}, {"order": "parallel spins", "energy_meV_per_magnetic_atom": 0}, {"order": "spins opposed in none of the Cu–Cu pairs at 4.69 Å and half at 5.85 Å", "energy_meV_per_magnetic_atom": 0.0}]}, "ground_state": {"method": "r²SCAN+U", "program": "dft", "energy_above_hull_meV_per_atom": 20}, "notes_on_the_results": {"notes": ["By their coarse meshes of k-points, the list's energies can be several meV off.", "Spins are opposed in half of the Cu–Cu pairs at 4.69 Å and in half at 5.85 Å. The spins form (100) layers 2.3 Å apart, two up and two down.", "This is the lowest state found from eight collinear starts. The list's distances and energies, per Cu, are from rougher runs with fewer k-points, on the structure relaxed from parallel spins. With the full k-points, and relaxed only where that promised a gain, this state lies 1.1 meV per Cu below parallel spins. Relaxing this order promised next to no gain, so its structure is the one to which the parallel start relaxed. The list leaves out further states, from 0.0 up.", "The electrons with a U may settle in several states, and this is the lowest that a search found in this cell."]}}